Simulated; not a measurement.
{"formula": "Hf4MnSb2", "space_group": "I4/mcm", "property": "relaxed structure and formation energy", "method": {"name": "r²SCAN", "program": "dft", "known_error": "On magnetic metals in our tests, it missed measured formation enthalpies by 0.08 eV per atom and volumes by 2% on average. Its competing phases and elements may have used any of our builds. Put on one zero, their energies agreed within 0.13 meV per atom in nine of ten, but about one magnetic run in fifty ended in another state."}, "notes": ["A learned potential took the relaxation's first steps, and DFT finished it. No distortion of lower symmetry was looked for, except any that an order of spins or orbitals brings, so the crystal may be unstable against one.", "The values with spin–orbit coupling rest on a further run, with no atom moved and the spins started along c. All the others leave it out.", "The hull is built from a list of measured and predicted phases of these elements, in the same method. Most of those were relaxed by a learned potential and then loosely by DFT, which in a few left the potential's cell as it was.", "In our tests the cohesive energies of 22 transition metals missed by 0.4 eV per atom on average, and a compound carries its elements' errors in proportion.", "The states at the Fermi level are averaged over about 0.1 eV.", "Our list of phases has no other structure of this formula, so none was compared.", "r²SCAN can give a metal moments that are too large, or that the real one lacks, and can choose the wrong order."], "structure": {"cell": {"a": 10.852, "c": 5.266}, "sites": [["Hf", "16k", 0.0813, 0.1998, 0], ["Mn", "4a", 0, 0, 0.25], ["Sb", "8h", 0.145, 0.645, 0]], "relaxed_in": "r²SCAN", "before_relaxation": {"source": "a calculated one, made by putting other elements into a structure from the Materials Project or the Crystallography Open Database and relaxing it with the learned potential PET-OMat", "space_group": "I4/mcm", "cell": {"a": 10.77, "c": 5.368}, "sites": [["Hf", "16k", 0.0824, 0.1973, 0], ["Mn", "4a", 0, 0, 0.25], ["Sb", "8h", 0.139, 0.639, 0]]}}, "values": {"formation_energy_eV_per_atom": -0.468, "energy_above_hull_meV_per_atom": 13, "cohesive_energy_eV_per_atom": 5.29, "band_gap_eV": 0.0, "states_at_fermi_level_per_eV_per_atom": 0.54, "unenhanced_sommerfeld_coefficient_mJ_per_K2_per_mol_of_atoms": 1.28, "density_g_per_cm3": 10.84, "volume_Å3_per_atom": 22.15, "magnetic_order": "antiferromagnetic", "kind_of_order_is_decided_in_this_method": true, "net_moment_μB_per_formula_unit": 0.0, "formation_energy_with_spin_orbit_eV_per_atom": -0.471, "band_gap_with_spin_orbit_eV": 0.0, "states_at_fermi_level_with_spin_orbit_per_eV_per_atom": 0.54, "dimensions_of_bonding": 3, "is_polar": false, "nearest_neighbours_Å": {"Mn–Mn": 2.63, "Hf–Mn": 2.69, "Hf–Sb": 2.98}, "neighbours": {"Hf": "2 Mn at 2.69 Å (59° apart), 4 Sb (1 at 2.98, 1 at 3.03 and 2 at 3.20 Å) and 7 Hf at 3.17 to 3.36 Å", "Mn": "2 Mn at 2.63 Å and 8 Hf at 2.69 Å", "Sb": "8 Hf (2 at 2.98, 2 at 3.03 and 4 at 3.20 Å)"}, "lowest_mixture_of_other_formulas": [{"formula": "Hf10MnSb5", "space_group": "I422", "share_of_atoms": 0.762, "formation_energy_eV_per_atom": -0.518, "structure_is_from": "the Materials Project"}, {"formula": "HfMn2", "space_group": "P6_3/mmc", "share_of_atoms": 0.143, "formation_energy_eV_per_atom": -0.192, "structure_is_from": "the Materials Project"}, {"formula": "HfSb", "space_group": "Cmcm", "share_of_atoms": 0.095, "formation_energy_eV_per_atom": -0.624, "structure_is_from": "the Materials Project"}], "energy_above_that_mixture_meV_per_atom": 13}, "notes_on_the_results": {"notes": ["The formation energy is relative to hcp Hf, antiferromagnetic δ-Mn (lower in r²SCAN than its usual form) and rhombohedral Sb."]}, "run_times": {"relaxation_and_ground_state": ["The learned potential PET-OMat, first guess at the structure, which DFT may not use (14 atoms): 8 s on 4 vCPUs (AMD EPYC).", "r²SCAN single point, 8 runs: from 22 s (14 atoms, 81 k-points, spin-polarised, light settings) to 6.2 min (28 atoms, 80 k-points, spin-polarised, light settings) on 4 vCPUs, summing to 13 min.", "r²SCAN single point, 7 runs (spin-polarised): from 16 s (28 atoms, 80 k-points, light settings) to 1.8 min (28 atoms, 96 k-points, light settings) on 16 vCPUs, summing to 5.1 min.", "r²SCAN single point (28 atoms, 80 k-points, spin-polarised, light settings): 4 s on one H100 GPU.", "r²SCAN relaxation (14 atoms, 160 k-points, spin-polarised, 5 steps): 5 s on one H100 GPU.", "r²SCAN single point (14 atoms, 81 k-points, spin-polarised, light settings): 1.7 min on 4 vCPUs (Intel Xeon 6975P-C).", "r²SCAN single point, 2 runs (14 atoms, spin-polarised, light settings): 24 s (160 k-points) and 33 s (192 k-points) on 16 vCPUs (AMD EPYC).", "r²SCAN single point with band energies (28 atoms, 160 k-points, bands at 66 k-points, spin-polarised): 2.0 min on 16 vCPUs (Intel Xeon 6975P-C).", "r²SCAN single point with density of states (28 atoms, 32 k-points, 256-point k-mesh for the density of states, spin-polarised): 5 s on one H100 GPU.", "r²SCAN+SOC single point with density of states (28 atoms, 32 k-points, 256-point k-mesh for the density of states): 3.2 min on 16 vCPUs (AMD EPYC).", "Together these used 4.0 vCPU-hours and 14 s of an H100."]}}